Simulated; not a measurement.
{"formula": "Tl2MnPdBr6", "space_group": "C2/m", "property": "refractive index and optical absorption", "method": {"name": "r²SCAN+U+rVV10 by independent particles, moved to HSE06's gap, without excitons, local fields, phonons or spin–orbit coupling", "program": "dft", "known_error": "We have no test on magnets, and in our tests on 54 other crystals with direct gaps over 1.2 eV, it missed the refractive index measured below the gap by 3% on average."}, "notes": ["In a magnet one shift for all transitions is crude, and those within an ion's own shell, which colour many such crystals, are missing. If p, d or f levels of Tl form a band edge, spin–orbit coupling mixes them, which can brighten a weak or forbidden transition, though not one that parity forbids, and can shrink the spread between polarisations.", "The onsets share the error of HSE06's gap. In our tests on 44 magnetic insulators of 3d metals, HSE06 missed the measured gap, mostly an edge of absorption, by 0.7 eV on average, and was usually too wide.", "The remaining notes are on the crystal's structure and ground state.", "In our tests on five chlorides and bromides, the gap in r²SCAN with a U was up to 1.5 eV too narrow.", "r²SCAN+U+rVV10 can choose the wrong magnetic order, or give one to a crystal that really has none."], "caution": "Some of these results are doubtful; see the notes after them.", "values": {"refractive_index_at_long_wavelengths": 2.39, "electronic_permittivity": 5.7, "refractive_index_at_589_nm": 2.71, "refractive_index_at_589_nm_by_polarisation": {"at 23° from a": 2.35, "at 29° from c": 2.75, "along b": 3.0}, "birefringence_at_long_wavelengths": 0.352, "birefringence_at_589_nm": 0.65, "abbe_number": null, "onset_of_direct_absorption_at_1_per_μm_eV": 1.97, "onset_above_band_gap_eV": 0.02, "onset_of_direct_absorption_at_10_per_μm_eV": 2.45, "direct_absorption_at_589_nm_per_μm": 4.0, "efficiency_of_an_ideal_solar_cell_0.5_μm_thick_by_direct_absorption_percent": 23.0}, "structure": {"cell": {"a": 13.721, "b": 7.171, "c": 5.791, "beta": 96.07}, "sites": [["Tl", "4i", 0.3075, 0, 0.78], ["Mn", "2a", 0, 0, 0], ["Pd", "2d", 0, 0.5, 0.5], ["Br", "4i", 0.1717, 0, 0.2314], ["Br", "8j", 0.0842, 0.2628, 0.7509]], "relaxed_in": "r²SCAN+U+rVV10 (U = 1.7 eV on Mn)", "starting_structure": "a calculated one from the Alexandria database"}, "ground_state": {"method": "r²SCAN+U+rVV10", "program": "dft", "energy_above_hull_meV_per_atom": 27, "magnetic_order": "antiferromagnetic"}, "notes_on_the_results": {"notes": ["Every transition is moved up by 0.72 eV, which makes the least direct gap 1.97 eV, as in HSE06. The band gap in HSE06 is 1.95 eV, and without phonons nothing is absorbed between the two.", "The transition across r²SCAN+U+rVV10's least direct gap is weak: its Kane energy 2|p|²/m is 0.11 eV, as a mean over polarisations. The first transition at that point whose mean Kane energy is 1 eV or more lies 2.51 eV higher.", "Some polarisation reaches 1 per μm at 1.97 eV, and at 2.25 eV all of them do, a spread of 0.28 eV. The first polarisation lies at 30° from c and the last at 16° from a, 81° apart.", "Up to 9 eV, the mean ε₂, smoothed by 0.1 eV, has peaks of 4.0 at 3.1 eV and 6.6 at 5.8 eV.", "Light of 589 nm lies above the direct gap, so the index there is the real part of a complex one, which we haven't tested and which can change fast with the wavelength. The mean index rises by 0.1108 from 656 to 486 nm, for an Abbe number of 15.4, which doesn't count, since the crystal absorbs at or near those wavelengths.", "Sunlight (AM1.5G) offers 15.8 mA/cm² above the band gap of 1.95 eV, of which a film 500 nm thick on a mirror, with no reflection at its front, absorbs 15.2. With only the radiative loss of a perfect absorber with that gap, a film's efficiency would be 23.0%.", "The remaining notes are on the crystal's structure and ground state.", "The crystal's relaxation began in space group P-1 with 10 atoms in the primitive cell, and ended within 0.03 Å of the higher symmetry of space group C2/m."]}, "run_times": {"this_property": ["HSE06 single point with band energies (20 atoms, 12 k-points, bands at 8 k-points, spin-polarised): 2.5 min on 16 vCPUs (Intel Xeon).", "r²SCAN+U+rVV10 single point with independent-particle optics (20 atoms, 80 k-points, 40-point k-mesh for the optics, 222 bands, k·p interpolation between the k-points, spin-polarised): 98 s on 16 vCPUs (AMD EPYC).", "r²SCAN+U+rVV10 single point with independent-particle optics (20 atoms, 80 k-points, 1 k-point for the optics, 51 empty bands, spin-polarised): 2.7 min on 16 vCPUs (Intel Xeon).", "Together these used 1.8 vCPU-hours."]}}